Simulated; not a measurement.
{"formula": "Ga2TeS2", "space_group": "Cc", "property": "Bader charges", "method": {"name": "r²SCAN, with Bader's analysis of the density", "program": "our DFT code", "known_error": "In our tests on over 100 crystals, our DFT code's and VASP's mean charges of an element differed by 0.01 e in the median, and by about 0.3 e at most, in perchlorates, where our DFT code's match a calculation with all the electrons."}, "notes": ["A Bader charge is not an oxidation state: in a salt it's usually smaller, and in an alloy it also counts how the atoms share the space.", "Our own script averages the atoms' charges, and gives any maximum of the density on a bond between two like atoms of a non-metal or metalloid to those atoms.", "The values leave out spin–orbit coupling."], "caution": "The crystal's structure or ground state is in some doubt; see the notes after the results.", "values": {"mean_charges_e": {"Ga": 1.11, "Te": -0.41, "S": -0.91}, "mean_basin_volumes_Å3": {"Ga": 14.3, "Te": 39.5, "S": 28.7}}, "structure": {"cell": {"a": 11.749, "b": 6.976, "c": 7.102, "beta": 120.39}, "sites": [["Ga", "4a", 0, 0.073, 0], ["Ga", "4a", 0.1628, 0.4174, 0.4807], ["Te", "4a", 0.218, 0.1032, 0.6861], ["S", "4a", 0.0417, 0.402, 0.1004], ["S", "4a", 0.369, 0.4304, 0.1209]], "relaxed_in": "r²SCAN", "starting_structure": "a calculated one from the Open Quantum Materials Database"}, "ground_state": {"method": "r²SCAN", "program": "our DFT code", "energy_above_hull_meV_per_atom": 76, "magnetic_order": "none"}, "notes_on_the_results": {"notes": ["The remaining notes are on the crystal's structure and ground state.", "The crystal lies 76 meV per atom above another structure of this formula, one from the Materials Project in space group I4_1md.", "Without spin–orbit coupling, a narrow gap in r²SCAN of a compound of Sb, Te, Hg or Tl can be too wide as well as too narrow."]}, "run_times": {"this_property": ["Our DFT code, r²SCAN single point with Bader charges (10 atoms, 180 k-points): 70 s on 4 vCPUs (Intel Xeon)."]}}